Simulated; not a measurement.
{"formula": "MgTe6O13", "space_group": "R-3", "property": "electric field gradients and quadrupole couplings", "method": {"name": "r²SCAN", "program": "dft", "known_error": "In our tests on 74 crystals, 83 quadrupole couplings of various elements lay typically 10% from the measured ones, and within 25% four times in five, though small ones can be far off."}, "notes": ["The gradients are for atoms at rest. Vzz is the tensor's principal value of largest size. A coupling is the size of eQVzz/h, for the isotope's tabulated quadrupole moment Q (Stone, IAEA, INDC(NDS)-0833, 2021). A site's number counts its element's sites in the structure's order.", "Spin–orbit coupling is left out, which can move the gradients at and beside Te. In our tests it moved some heavy elements' by next to nothing, and Bi's in Bi₂Se₃ by over half.", "The remaining notes are on the crystal's structure and ground state.", "The gap in r²SCAN is typically 20 to 30% too narrow, by our tests."], "structure": {"cell": {"a": 10.205, "c": 19.148}, "sites": [["Mg", "6c", 0, 0, 0.2434], ["Te", "18f", 0.0624, 0.2321, 0.9088], ["Te", "18f", 0.0832, 0.238, 0.4042], ["O", "6c", 0, 0, 0.412], ["O", "18f", 0.0021, 0.2524, 0.5528], ["O", "18f", 0.0516, 0.1921, 0.8136], ["O", "18f", 0.055, 0.183, 0.0693], ["O", "18f", 0.091, 0.8873, 0.307]], "relaxed_in": "r²SCAN", "starting_structure": "a measured one from the Crystallography Open Database"}, "values": {"sites": {"Mg": {"Vzz_1e21_V_per_m2": 0.136, "asymmetry": 0.0, "Vzz_axis": "along c", "isotope": "25Mg", "quadrupole_coupling_size_MHz": 0.654, "highest_NQR_line_MHz": 0.196}, "Te1": {"Vzz_1e21_V_per_m2": -56.9, "asymmetry": 0.3}, "Te2": {"Vzz_1e21_V_per_m2": -50.7, "asymmetry": 0.55}, "O1": {"Vzz_1e21_V_per_m2": -11.0, "asymmetry": 0.0, "isotope": "17O", "quadrupole_coupling_size_MHz": 6.81, "highest_NQR_line_MHz": 2.04}, "O2": {"Vzz_1e21_V_per_m2": 12.0, "asymmetry": 0.35, "isotope": "17O", "quadrupole_coupling_size_MHz": 7.42, "highest_NQR_line_MHz": 2.17}, "O3": {"Vzz_1e21_V_per_m2": 11.7, "asymmetry": 0.15, "isotope": "17O", "quadrupole_coupling_size_MHz": 7.25, "highest_NQR_line_MHz": 2.16}, "O4": {"Vzz_1e21_V_per_m2": 12.3, "asymmetry": 0.47, "isotope": "17O", "quadrupole_coupling_size_MHz": 7.6, "highest_NQR_line_MHz": 2.19}, "O5": {"Vzz_1e21_V_per_m2": 9.4, "asymmetry": 0.68, "isotope": "17O", "quadrupole_coupling_size_MHz": 5.82, "highest_NQR_line_MHz": 1.62}}}, "ground_state": {"method": "r²SCAN", "program": "dft", "energy_above_hull_meV_per_atom": 1, "magnetic_order": "none"}, "run_times": {"this_property": ["r²SCAN single point with electric field gradients (40 atoms, 81 k-points): 15 s on 16 vCPUs (AMD EPYC)."]}}